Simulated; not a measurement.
{"formula": "Cu2InGaS4", "space_group": "I-4", "property": "point defect", "of": {"defect": "Si on Ga's site"}, "method": {"name": "r²SCAN supercell at one k-point, searched from several starting structures in PBEsol, corrected for its size, and set against HSE06's band edges", "program": "VASP 6.6.1, with our DFT code for the band edges and the permittivity, and pydefect 0.10.1 for the correction", "known_error": "Twenty donors' levels were 0.15 eV from measured ones on average, but the seven deeper than 0.1 eV were 0.4 off and the worst 1.4; formation energies were 0.5 eV off for Schottky and Frenkel pairs, nearly all in halides, and a like calculation of neutral oxygen vacancies was 0.8 eV off."}, "notes": ["Charges from +1 to −3 were calculated, in a supercell of 48 atoms whose images lie 10.1 Å apart. There, at one mean-value k-point, away from Γ, VASP relaxed 15 defect structures with PBEsol, and then, with r²SCAN, the best at each charge that the defect held. A relaxation stops, often at its first step in the second functional, once it is predicted to gain under 4 meV more in the first or 8 meV in the second, and that gain is counted. One that runs out of steps may have up to 50 meV left. The size correction (after Kumagai and Oba) uses a static permittivity of 10.3 to 10.9 by axis.", "Only the nearest neighbours are listed, so longer bonds may be left out.", "The remaining notes are on the crystal's structure and ground state.", "r²SCAN puts Cu's and Ag's filled d levels too high, so such a compound's gap is typically 0.6 to 1.1 eV too narrow, and can close."], "caution": "Some of these results are doubtful; see the notes after them.", "structure": {"cell": {"a": 5.416, "c": 10.839}, "sites": [["Cu", "2a", 0, 0, 0], ["Cu", "2c", 0, 0.5, 0.25], ["In", "2b", 0, 0, 0.5], ["Ga", "2d", 0, 0.5, 0.75], ["S", "8g", 0.2342, 0.2363, 0.8685]], "relaxed_in": "r²SCAN", "starting_structure": "a calculated one from the Open Quantum Materials Database"}, "values": {"host_band_gap_eV": 1.67, "stable_charges": [1, 0], "transition_levels": [{"charges": "+1/0", "above_valence_band_eV": 1.65, "below_conduction_band_eV": 0.02, "kind": "shallow donor"}], "formation_energy_with_fermi_level_at_valence_band_top_eV": {"+1": -0.5, "0": 1.15}, "formation_energy_with_fermi_level_in_mid_gap_eV": 0.33, "growth_for_these_energies": {"favours_the_defect": "most", "chemical_potentials_from_elements_at_0_K_eV": {"Si": -0.34, "Ga": -0.85}, "in_equilibrium_with": ["solid CuInS₂ from the Materials Project", "solid Cu₄Si from our own calculations", "solid Cu₅Si₂S₇ (structure by analogy)", "solid CuInSiS₄ (structure by analogy)"]}}, "ground_state": {"method": "r²SCAN", "program": "our DFT code", "energy_above_hull_meV_per_atom": 4, "magnetic_order": "none"}, "notes_on_the_results": {"notes": ["Aligned by the mean electrostatic potential, HSE06's valence-band top lies 0.71 eV below r²SCAN's, and its conduction-band bottom 0.15 eV above r²SCAN's, whose gap is 0.81 eV with the supercell's settings. Unless it is said below, a deep level stays put while those edges move, so its depth changes by that edge's shift.", "The level (+1/0) is shallow: no deeper state of its electron was found by a search that began in PBEsol, and a hydrogen-like model with a calculated band mass of 0.16 free-electron masses binds it by roughly 0.019 eV.", "At a charge of +1, it has 4 S at 2.17 Å, where Ga had 4 S at 2.30 Å.", "These energies put the crystal 4 meV per atom above its competing phases of other formulas, which is within the functional's error, so it is taken as level with them, which narrows the chemical potentials' range or fixes them.", "With the Fermi level at the valence-band top, the formation energy is 3.65 eV at a charge of −1, 6.24 eV at −2 and 8.69 eV at −3. By these runs those charges are never stable, and in a larger cell the defect may not keep them.", "With the Fermi level less than 0.50 eV above the valence-band top its energy is below zero, so it would form until it had pushed the Fermi level back."]}, "run_times": {"this_property": ["Our DFT code, r²SCAN single point (8 atoms, 75 k-points): 11 s on 4 vCPUs (AMD EPYC).", "Our DFT code, HSE06 single point (8 atoms, 5×5×5 k-mesh): 37 s on 16 vCPUs (AMD EPYC).", "Our DFT code, r²SCAN single point with band energies (8 atoms, 128 k-points, bands at 4 k-points): 14 s on 4 vCPUs (AMD EPYC).", "Our DFT code, r²SCAN DFPT Γ-point phonons, permittivity and Born charges with their ground state (8 atoms, 245 k-points, further k-points of its own for the field's response): 67 s on 16 vCPUs (AMD EPYC).", "pydefect, finite-size charge corrections, 22 runs: 2 to 4 s each on 4 vCPUs, summing to 66 s.", "Its runs, timed or not, include those on the perfect crystal, and any on an element, but not those behind its hull of competing phases."]}}